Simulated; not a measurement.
{"formula": "Ce5C6Br3", "space_group": "C2/m", "property": "band gap", "method": {"name": "HSE06, without phonons or spin–orbit coupling", "program": "dft", "known_error": "In our tests HSE06 gave no result for about one crystal in 500."}, "notes": ["The remaining notes are on the crystal's structure and ground state.", "r²SCAN leaves the 4f electron of trivalent Ce at the Fermi level, which can make an insulator a metal. A partly filled 4f shell has several states in r²SCAN, and a calculation can end in one that is up to 0.1 eV per atom above the lowest.", "r²SCAN can give a metal moments that are too large, or that the real one lacks, and can choose the wrong order."], "caution": "The crystal's structure or ground state is in some doubt; see the notes after the results.", "structure": {"cell": {"a": 22.606, "b": 3.906, "c": 16.472, "beta": 124.15}, "sites": [["Ce", "4i", 0.0001, 0, 0.3966], ["Ce", "4i", 0.0022, 0, 0.8985], ["Ce", "4i", 0.33, 0, 0.6191], ["Ce", "4i", 0.3344, 0, 0.4004], ["Ce", "4i", 0.3384, 0, 0.8518], ["C", "4i", 0.1281, 0, 0.2308], ["C", "4i", 0.1297, 0, 0.4673], ["C", "4i", 0.1983, 0, 0.2858], ["C", "4i", 0.2002, 0, 0.5169], ["C", "4i", 0.4644, 0, 0.4803], ["C", "4i", 0.4641, 0, 0.9649], ["Br", "4i", 0.1691, 0, 0.0137], ["Br", "4i", 0.1695, 0, 0.7489], ["Br", "4i", 0.4847, 0, 0.2383]], "relaxed_in": "r²SCAN", "starting_structure": "a calculated one from the Materials Project"}, "values": {"band_gap_eV": null}, "ground_state": {"method": "r²SCAN", "program": "dft", "energy_above_hull_meV_per_atom": 25, "band_gap_eV": 0.0, "magnetic_order": "antiferromagnetic", "kind_of_order_is_decided_in_this_method": false}, "notes_on_the_results": {"notes": ["HSE06 gave no result. The electrons did not reach self-consistency.", "The remaining notes are on the crystal's structure and ground state.", "One structure of this formula that might lie lower, Ce₅C₆Br₃ (from the Materials Project, a second form in space group C2/m, with 28 atoms in its primitive cell), went uncalculated, so the energy above the hull may be too low.", "The magnetic order is undecided, since the lowest states are too close to rank with confidence.", "In its magnetic order, a distortion shifts atoms by up to 0.03 Å, which is averaged out in the structure that is given."]}, "run_times": {"this_property": ["HSE06 single point with band energies, with its SCF unconverged, 2 runs (56 atoms, 4 k-points, bands at 11 k-points, spin-polarised): 5.7 to 9.4 min each on 32 vCPUs (AMD EPYC).", "PBEsol+U single point, with its SCF unconverged, 3 runs (56 atoms, 4 k-points, spin-polarised): 12 to 50 min each on 16 vCPUs (AMD EPYC), summing to 89 min.", "HSE06 single point, with its SCF unconverged, 2 runs (56 atoms, 4 k-points, spin-polarised): 12 to 18 min each on 32 vCPUs (AMD EPYC).", "Together these used 48 vCPU-hours."]}}